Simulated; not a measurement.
{"formula": "Y5CuAl4", "space_group": "P4/mmm", "property": "optical response and colour of a metal", "method": {"name": "r²SCAN", "program": "dft", "known_error": "In our tests on 21 metals, its reflectance near 633 nm missed the measured one by 4 percentage points in the median, but by 19 to 28 in copper, TiN and AuAl₂, and in an earlier test by 38 in VN."}, "notes": ["The spectrum is that of independent particles, without local fields or spin–orbit coupling. The free electrons' damping isn't calculated, but taken as 0.1 eV. The transitions between bands are smeared by 0.1 eV, and their lifetimes, which would smooth peaks and dips, are left out.", "A reflectance is a flat surface's at normal incidence, and the colour is that of its mirror reflection in daylight. They and ε are means over polarisations. The film is free-standing and has that mean ε, and the sunlight is AM1.5G. The sphere is far smaller than the wavelength, and a value for a range is a mean over photon energy.", "The lowest plasmon is taken as the first energy at which ε₁ rises through zero with an ε₂ under 2, or under 5 if that zero is sharp. The strongest peak of energy loss can lie far higher. Over 8 eV ε₁ often grazes zero, so the plasmon can be many eV wide, and another zero could have counted. Its energy hasn't been tested against measurement."], "values": {"unscreened_plasma_energy_of_free_electrons_eV": 3.0, "least_unscreened_plasma_energy_over_polarisations_eV": 2.28, "polarisation_of_plasmon_and_onset": "across c", "lowest_plasmon_eV": 13.33, "interband_onset_eV": null, "reflectance_percent": {"450 nm": 56, "550 nm": 58, "633 nm": 59, "650 nm": 58}, "permittivity_at_633_nm": {"ε1": 0.64, "ε2": 29}, "interband_ε2": {"0.5 eV": 31, "0.75 eV": 26, "1 eV": 23, "1.25 eV": 24, "1.5 eV": 32, "2 eV": 28, "3 eV": 15, "5 eV": 5.1}, "colour_CIELAB": {"L*": 81, "a*": 1, "b*": 2, "C*": 2}, "sunlight_absorbed_by_an_opaque_piece_percent": 43, "daylight_through_a_10_nm_film_percent": 19, "width_of_hyperbolic_range_eV": 0.0, "absorption_of_a_small_sphere_in_water_um2_per_um3": {"400 to 700 nm": 14, "700 to 1350 nm": 3.9}, "mean_interband_ε2_from_800_to_2500_nm": 26}, "structure": {"cell": {"a": 3.552, "c": 18.19}, "sites": [["Y", "1a", 0, 0, 0], ["Y", "2g", 0, 0, 0.2028], ["Y", "2g", 0, 0, 0.407], ["Cu", "1d", 0.5, 0.5, 0.5], ["Al", "2h", 0.5, 0.5, 0.101], ["Al", "2h", 0.5, 0.5, 0.3047]], "relaxed_in": "r²SCAN", "starting_structure": "a calculated one from the Alexandria database"}, "ground_state": {"method": "r²SCAN", "program": "dft", "energy_above_hull_meV_per_atom": 53, "magnetic_order": "none"}, "notes_on_the_results": {"notes": ["The free electrons' plasma energy is 3.00 eV (3.3 across c and 2.3 along c). The plasmon is given for light polarised across c, where the crystal conducts best. That polarisation's ε₁ first rises through zero at 0.66 eV, but with an ε₂ of 21 that is too damped to count as a plasmon. The lowest zero that is sharp, or has little loss, is the plasmon at 13.33 eV.", "Up to 8 eV, the mean ε₂ of the transitions between bands has local peaks of 32 at 1.5 eV and 5.7 at 6.5 eV. For light polarised across c, the ε₂ of the transitions between bands is already over 1 at 0.3 eV, the lowest energy that is looked at, so no onset is given. A clear window, in which it stays under 1 just above the plasmon, is looked for only where the plasmon lies under 5 eV.", "The absorption of a small sphere of it in water has no strong, clear peak between 0.5 and 5 eV, but rises to 105 μm² per μm³ by 5 eV. The sphere's plasmon needs ε₁ near −3.5 and a small ε₂.", "From 0.57 eV to 0.65 eV, ε₁ is negative for one polarisation and positive for another, and that is the widest of several such stretches. But to count as hyperbolic it has to be larger in size than ε₂ in both, and no such range is 0.05 eV wide. Within that stretch it comes nearest at 0.62 eV, where ε is −4.1 + 21i across c and 6.7 + 44i along c."]}, "run_times": {"this_property": ["r²SCAN single point with independent-particle optics (10 atoms, 288 k-points, 136 bands, k·p interpolation between the k-points): 2.1 min on 4 vCPUs (AMD EPYC)."]}}